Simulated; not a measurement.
{"material": "amorphous Ta₂Zr₂O₉ on GaN", "family": "amorphous insulators on GaN and silicon carbide", "design": {"channel": "GaN", "host": "Zr", "guest": "Ta", "share": 0.5, "nitrogen": 0}, "what": "one periodic stack of amorphous Ta₂Zr₂O₉ and GaN(0001), with two interfaces", "formula": "Ga120Ta16Zr16H18N120O81", "method": "Quenched from the melt with the learned potential PET-MAD, and partly relaxed in r²SCAN with the channel's inner planes held. The barriers use this stack's line-up, HSE06 edges for the channel, and dielectric-dependent PBE0 edges for the vibrating glass. The channel is two mirrored halves, whose backs are capped with hydrogen and face each other across a gap.", "check_against_measurements": {"summary": "Barriers for holes were compared with 18 photoemission values from three groups, mostly of simple oxides on GaN. A change of insulator within one group's values was 0.63 eV off, against 1.03 eV for predicting no change, but among the metal oxides alone it was hardly better than predicting no change. Barriers for electrons failed the same check (1.6 eV off, no better than no change), and oxynitrides, the interface's own dipole and the other properties are unchecked.", "properties": {"barrier for holes": {"bar": "missed, with an error in a change of 0.63 eV, where 0.5 was allowed and predicting no change gives 1.03", "least_change_taken_as_resolved": "0.65 eV"}}, "failed": {"barrier for electrons": "an error in a change of 1.63 eV, against a bar of 0.50 and 1.60 for predicting no change"}}, "known_limit": "Against 12 measured cases on GaN and SiC, ten of this method's conduction edges were within about 0.8 eV, as often high as low. MgO's was about 3 eV too low, and that of an oxide of Al and Ti 1.5 eV too high. So a change in the barrier for electrons between insulators was no better than predicting none.", "caveats": ["By our own rule, a cell is partly crystallised if its cations' strongest Bragg peak is over half a perfect crystal's. Glassy ones have 0.15 to 0.4 of it, and some lie between.", "The hybrid's gaps of these glasses can miss those of real films by about 2 eV either way. Silica's is 9.9 eV against a measured 8.9 (Afanas'ev and Stesmans, 2000), and MgO's barriers on GaN are 2.3 eV for holes and 0.1 for electrons, against a measured 1.2 and 2.8 (Supardan and colleagues, 2019)."], "against_photoemission": "This very pair wasn't compared. In the check's Ta₂O₅ on GaN, the insulator's conduction edge over the channel's valence edge is 0.78 eV above one group's measured value, and the barrier for holes is 0.44 eV above one group's measured value. In the check's ZrO₂ on GaN, the insulator's conduction edge over the channel's valence edge is 0.32 eV below one group's measured value, and the barrier for holes is 0.75 eV above one group's measured value. This design may miss by another amount.", "quench_ps": 13.8, "partly_crystallised": false, "strongest_bragg_peak_of_the_cations": 0.303, "barriers_ev": {"electrons": 1.344, "holes": 1.055}, "r2scan_gap_at_one_k_point_ev": 2.424, "largest_force_left_ev_angstrom": 0.049, "structure_from_learned_potential": {"lattice_angstrom": [[9.567, 5.524, 0.0], [-9.567, 5.524, 0.0], [0.0, 0.0, 46.544]], "sites_fractional": [["Ga", 0.009, 0.5106, 0.6046], ["Ga", 0.1677, 0.8369, 0.6025], ["Ga", 0.0041, 0.0063, 0.6033], ["Ga", 0.1705, 0.3391, 0.6011], ["Ga", 0.3382, 0.676, 0.6009], ["Ga", 0.3366, 0.1693, 0.6036], ["Ga", 0.5012, 0.5048, 0.6028], ["Ga", 0.6699, 0.8413, 0.6022], ["Ga", 0.5039, 0.0066, 0.6005], ["Ga", 0.6684, 0.3395, 0.6049], ["Ga", 0.8323, 0.6701, 0.6037], ["Ga", 0.839, 0.1747, 0.6024], ["N", 0.1697, 0.673, 0.5879], ["N", 0.335, 0.0023, 0.5887], ["N", 0.1703, 0.1703, 0.589], ["N", 0.3356, 0.5066, 0.589], ["N", 0.5062, 0.8408, 0.5878], ["N", 0.5009, 0.3362, 0.5894], ["N", 0.6684, 0.6732, 0.589], ["N", 0.8388, 0.0074, 0.5889], ["N", 0.6733, 0.1768, 0.589], ["N", 0.8384, 0.506, 0.5908], ["N", 0.9995, 0.8372, 0.5899], ["N", 0.0033, 0.3418, 0.5894], ["Ga", 0.1664, 0.6671, 0.5467], ["Ga", 0.3331, 0.0001, 0.547], ["Ga", 0.1673, 0.1665, 0.5472], ["Ga", 0.3341, 0.5009, 0.5469], ["Ga", 0.5011, 0.8343, 0.5464], ["Ga", 0.5002, 0.3332, 0.5476], ["Ga", 0.6671, 0.6675, 0.5472], ["Ga", 0.8343, 0.001, 0.5471], ["Ga", 0.6682, 0.169, 0.5471], ["Ga", 0.8342, 0.5006, 0.5481], ["Ga", 0.9996, 0.8336, 0.5475], ["Ga", 0.0001, 0.3349, 0.5473], ["N", 0.0, 0.5, 0.5333], ["N", 0.1667, 0.8333, 0.5333], ["N", 0.0, 0.0, 0.5333], ["N", 0.1667, 0.3333, 0.5333], ["N", 0.3333, 0.6667, 0.5333], ["N", 0.3333, 0.1667, 0.5333], ["N", 0.5, 0.5, 0.5333], ["N", 0.6667, 0.8333, 0.5333], ["N", 0.5, 0.0, 0.5333], ["N", 0.6667, 0.3333, 0.5333], ["N", 0.8333, 0.6667, 0.5333], ["N", 0.8333, 0.1667, 0.5333], ["Ga", 0.0, 0.5, 0.4912], ["Ga", 0.1667, 0.8333, 0.4912], ["Ga", 0.0, 0.0, 0.4912], ["Ga", 0.1667, 0.3333, 0.4912], ["Ga", 0.3333, 0.6667, 0.4912], ["Ga", 0.3333, 0.1667, 0.4912], ["Ga", 0.5, 0.5, 0.4912], ["Ga", 0.6667, 0.8333, 0.4912], ["Ga", 0.5, 0.0, 0.4912], ["Ga", 0.6667, 0.3333, 0.4912], ["Ga", 0.8333, 0.6667, 0.4912], ["Ga", 0.8333, 0.1667, 0.4912], ["N", 0.1667, 0.6667, 0.4775], ["N", 0.3333, 1.0, 0.4775], ["N", 0.1667, 0.1667, 0.4775], ["N", 0.3333, 0.5, 0.4775], ["N", 0.5, 0.8333, 0.4775], ["N", 0.5, 0.3333, 0.4775], ["N", 0.6667, 0.6667, 0.4775], ["N", 0.8333, 1.0, 0.4775], ["N", 0.6667, 0.1667, 0.4775], ["N", 0.8333, 0.5, 0.4775], ["N", 0.0, 0.8333, 0.4775], ["N", 1.0, 0.3333, 0.4775], ["Ga", 0.1667, 0.6667, 0.4354], ["Ga", 0.3333, 1.0, 0.4354], ["Ga", 0.1667, 0.1667, 0.4354], ["Ga", 0.3333, 0.5, 0.4354], ["Ga", 0.5, 0.8333, 0.4354], ["Ga", 0.5, 0.3333, 0.4354], ["Ga", 0.6667, 0.6667, 0.4354], ["Ga", 0.8333, 1.0, 0.4354], ["Ga", 0.6667, 0.1667, 0.4354], ["Ga", 0.8333, 0.5, 0.4354], ["Ga", 0.0, 0.8333, 0.4354], ["Ga", 1.0, 0.3333, 0.4354], ["N", 0.0, 0.5, 0.4217], ["N", 0.1667, 0.8333, 0.4217], ["N", 0.0, 0.0, 0.4217], ["N", 0.1667, 0.3333, 0.4217], ["N", 0.3333, 0.6667, 0.4217], ["N", 0.3333, 0.1667, 0.4217], ["N", 0.5, 0.5, 0.4217], ["N", 0.6667, 0.8333, 0.4217], ["N", 0.5, 0.0, 0.4217], ["N", 0.6667, 0.3333, 0.4217], ["N", 0.8333, 0.6667, 0.4217], ["N", 0.8333, 0.1667, 0.4217], ["Ga", 0.0, 0.5, 0.3796], ["Ga", 0.1667, 0.8333, 0.3796], ["Ga", 0.0, 0.0, 0.3796], ["Ga", 0.1667, 0.3333, 0.3796], ["Ga", 0.3333, 0.6667, 0.3796], ["Ga", 0.3333, 0.1667, 0.3796], ["Ga", 0.5, 0.5, 0.3796], ["Ga", 0.6667, 0.8333, 0.3796], ["Ga", 0.5, 0.0, 0.3796], ["Ga", 0.6667, 0.3333, 0.3796], ["Ga", 0.8333, 0.6667, 0.3796], ["Ga", 0.8333, 0.1667, 0.3796], ["N", 0.1667, 0.6667, 0.3659], ["N", 0.3333, 1.0, 0.3659], ["N", 0.1667, 0.1667, 0.3659], ["N", 0.3333, 0.5, 0.3659], ["N", 0.5, 0.8333, 0.3659], ["N", 0.5, 0.3333, 0.3659], ["N", 0.6667, 0.6667, 0.3659], ["N", 0.8333, 1.0, 0.3659], ["N", 0.6667, 0.1667, 0.3659], ["N", 0.8333, 0.5, 0.3659], ["N", 0.0, 0.8333, 0.3659], ["N", 1.0, 0.3333, 0.3659], ["H", 0.3333, 1.0, 0.344], ["H", 0.1667, 0.1667, 0.344], ["H", 0.3333, 0.5, 0.344], ["H", 0.5, 0.8333, 0.344], ["H", 0.6667, 0.6667, 0.344], ["H", 0.6667, 0.1667, 0.344], ["H", 0.8333, 0.5, 0.344], ["H", 0.0, 0.8333, 0.344], ["H", 1.0, 0.3333, 0.344], ["Ga", 0.0012, 0.5019, 0.0004], ["Ga", 0.1657, 0.8358, 0.9979], ["Ga", 0.0048, 0.0062, 0.9999], ["Ga", 0.1723, 0.3389, 0.9998], ["Ga", 0.336, 0.6696, 0.0039], ["Ga", 0.3367, 0.1662, 0.9999], ["Ga", 0.5047, 0.5016, 0.0006], ["Ga", 0.6662, 0.8293, 0.0027], ["Ga", 0.5037, 0.9981, 0.9996], ["Ga", 0.6675, 0.3351, 0.9988], ["Ga", 0.8341, 0.6656, 0.0019], ["Ga", 0.8387, 0.1697, 0.999], ["N", 0.1659, 0.6702, 0.0137], ["N", 0.3355, 0.997, 0.013], ["N", 0.1722, 0.1718, 0.0138], ["N", 0.3382, 0.5017, 0.0143], ["N", 0.5029, 0.8353, 0.0159], ["N", 0.5018, 0.3323, 0.0137], ["N", 0.6692, 0.6654, 0.0155], ["N", 0.8344, 0.001, 0.013], ["N", 0.6695, 0.1681, 0.0123], ["N", 0.8343, 0.4975, 0.0144], ["N", 0.0012, 0.8375, 0.0134], ["N", 0.0041, 0.3363, 0.0139], ["Ga", 0.1657, 0.6675, 0.0558], ["Ga", 0.3335, 0.9989, 0.0551], ["Ga", 0.1678, 0.1677, 0.0556], ["Ga", 0.334, 0.4993, 0.0561], ["Ga", 0.5006, 0.8344, 0.0568], ["Ga", 0.5005, 0.3329, 0.0555], ["Ga", 0.6668, 0.666, 0.0566], ["Ga", 0.834, 0.0007, 0.0555], ["Ga", 0.6671, 0.1671, 0.0549], ["Ga", 0.8332, 0.499, 0.0559], ["Ga", 0.0007, 0.8343, 0.0555], ["Ga", 0.0007, 0.3338, 0.0556], ["N", 0.0, 0.5, 0.0696], ["N", 0.1667, 0.8333, 0.0696], ["N", 0.0, 0.0, 0.0696], ["N", 0.1667, 0.3333, 0.0696], ["N", 0.3333, 0.6667, 0.0696], ["N", 0.3333, 0.1667, 0.0696], ["N", 0.5, 0.5, 0.0696], ["N", 0.6667, 0.8333, 0.0696], ["N", 0.5, 0.0, 0.0696], ["N", 0.6667, 0.3333, 0.0696], ["N", 0.8333, 0.6667, 0.0696], ["N", 0.8333, 0.1667, 0.0696], ["Ga", 0.0, 0.5, 0.1116], ["Ga", 0.1667, 0.8333, 0.1116], ["Ga", 0.0, 0.0, 0.1116], ["Ga", 0.1667, 0.3333, 0.1116], ["Ga", 0.3333, 0.6667, 0.1116], ["Ga", 0.3333, 0.1667, 0.1116], ["Ga", 0.5, 0.5, 0.1116], ["Ga", 0.6667, 0.8333, 0.1116], ["Ga", 0.5, 0.0, 0.1116], ["Ga", 0.6667, 0.3333, 0.1116], ["Ga", 0.8333, 0.6667, 0.1116], ["Ga", 0.8333, 0.1667, 0.1116], ["N", 0.1667, 0.6667, 0.1254], ["N", 0.3333, 1.0, 0.1254], ["N", 0.1667, 0.1667, 0.1254], ["N", 0.3333, 0.5, 0.1254], ["N", 0.5, 0.8333, 0.1254], ["N", 0.5, 0.3333, 0.1254], ["N", 0.6667, 0.6667, 0.1254], ["N", 0.8333, 1.0, 0.1254], ["N", 0.6667, 0.1667, 0.1254], ["N", 0.8333, 0.5, 0.1254], ["N", 0.0, 0.8333, 0.1254], ["N", 1.0, 0.3333, 0.1254], ["Ga", 0.1667, 0.6667, 0.1674], ["Ga", 0.3333, 1.0, 0.1674], ["Ga", 0.1667, 0.1667, 0.1674], ["Ga", 0.3333, 0.5, 0.1674], ["Ga", 0.5, 0.8333, 0.1674], ["Ga", 0.5, 0.3333, 0.1674], ["Ga", 0.6667, 0.6667, 0.1674], ["Ga", 0.8333, 1.0, 0.1674], ["Ga", 0.6667, 0.1667, 0.1674], ["Ga", 0.8333, 0.5, 0.1674], ["Ga", 0.0, 0.8333, 0.1674], ["Ga", 1.0, 0.3333, 0.1674], ["N", 0.0, 0.5, 0.1812], ["N", 0.1667, 0.8333, 0.1812], ["N", 0.0, 0.0, 0.1812], ["N", 0.1667, 0.3333, 0.1812], ["N", 0.3333, 0.6667, 0.1812], ["N", 0.3333, 0.1667, 0.1812], ["N", 0.5, 0.5, 0.1812], ["N", 0.6667, 0.8333, 0.1812], ["N", 0.5, 0.0, 0.1812], ["N", 0.6667, 0.3333, 0.1812], ["N", 0.8333, 0.6667, 0.1812], ["N", 0.8333, 0.1667, 0.1812], ["Ga", 0.0, 0.5, 0.2232], ["Ga", 0.1667, 0.8333, 0.2232], ["Ga", 0.0, 0.0, 0.2232], ["Ga", 0.1667, 0.3333, 0.2232], ["Ga", 0.3333, 0.6667, 0.2232], ["Ga", 0.3333, 0.1667, 0.2232], ["Ga", 0.5, 0.5, 0.2232], ["Ga", 0.6667, 0.8333, 0.2232], ["Ga", 0.5, 0.0, 0.2232], ["Ga", 0.6667, 0.3333, 0.2232], ["Ga", 0.8333, 0.6667, 0.2232], ["Ga", 0.8333, 0.1667, 0.2232], ["N", 0.1667, 0.6667, 0.237], ["N", 0.3333, 1.0, 0.237], ["N", 0.1667, 0.1667, 0.237], ["N", 0.3333, 0.5, 0.237], ["N", 0.5, 0.8333, 0.237], ["N", 0.5, 0.3333, 0.237], ["N", 0.6667, 0.6667, 0.237], ["N", 0.8333, 1.0, 0.237], ["N", 0.6667, 0.1667, 0.237], ["N", 0.8333, 0.5, 0.237], ["N", 0.0, 0.8333, 0.237], ["N", 1.0, 0.3333, 0.237], ["H", 0.3333, 1.0, 0.2589], ["H", 0.1667, 0.1667, 0.2589], ["H", 0.3333, 0.5, 0.2589], ["H", 0.5, 0.8333, 0.2589], ["H", 0.6667, 0.6667, 0.2589], ["H", 0.6667, 0.1667, 0.2589], ["H", 0.8333, 0.5, 0.2589], ["H", 0.0, 0.8333, 0.2589], ["H", 1.0, 0.3333, 0.2589], ["O", 0.3348, 0.1388, 0.9613], ["O", 0.6573, 0.7078, 0.693], ["O", 0.0612, 0.5511, 0.6432], ["O", 0.9092, 0.0619, 0.9078], ["O", 0.836, 0.2151, 0.7499], ["O", 0.3739, 0.5682, 0.7395], ["O", 0.0069, 0.8796, 0.9119], ["Zr", 0.2015, 0.0025, 0.6709], ["O", 0.1168, 0.5049, 0.7522], ["O", 0.5195, 0.412, 0.9047], ["O", 0.3443, 0.9251, 0.9153], ["O", 0.3863, 0.1435, 0.8964], ["Zr", 0.7673, 0.365, 0.8381], ["O", 0.8164, 0.5599, 0.8412], ["O", 0.0005, 0.0064, 0.6446], ["O", 0.5303, 0.8833, 0.688], ["O", 0.8028, 0.6748, 0.6437], ["O", 0.3174, 0.1312, 0.6421], ["O", 0.662, 0.8847, 0.7411], ["Zr", 0.2751, 0.5269, 0.7815], ["O", 0.0301, 0.057, 0.9611], ["Zr", 0.4657, 0.8998, 0.7806], ["Ta", 0.8159, 0.8645, 0.9005], ["O", 0.1536, 0.828, 0.6425], ["O", 0.1747, 0.0372, 0.7887], ["Zr", 0.3588, 0.2908, 0.8728], ["Ta", 0.7151, 0.2035, 0.7801], ["O", 0.9285, 0.3747, 0.8624], ["O", 0.9783, 0.7491, 0.7514], ["Ta", 0.1121, 0.4304, 0.8517], ["Ta", 0.1772, 0.4715, 0.7184], ["O", 0.8027, 0.8291, 0.8618], ["O", 0.4676, 0.3919, 0.6969], ["O", 0.5405, 0.0936, 0.7546], ["Ta", 0.646, 0.4908, 0.934], ["O", 0.1938, 0.1923, 0.9147], ["Zr", 0.4599, 0.0043, 0.7146], ["O", 0.1535, 0.1538, 0.6881], ["Ta", 0.0453, 0.1927, 0.9342], ["O", 0.3328, 0.097, 0.7113], ["O", 0.0731, 0.6091, 0.7018], ["O", 0.1263, 0.4518, 0.8133], ["Zr", 0.8078, 0.7221, 0.8259], ["O", 0.0276, 0.3548, 0.9164], ["Zr", 0.8343, 0.0534, 0.7316], ["O", 0.6786, 0.3473, 0.9583], ["Zr", 0.1796, 0.539, 0.9363], ["O", 0.8717, 0.1996, 0.9598], ["O", 0.6535, 0.1385, 0.6955], ["Zr", 0.8152, 0.8321, 0.6669], ["O", 0.0184, 0.8082, 0.8137], ["O", 0.3318, 0.4003, 0.7954], ["O", 0.3611, 0.6806, 0.9125], ["Ta", 0.0008, 0.9094, 0.7737], ["O", 0.9907, 0.8364, 0.6911], ["O", 0.1942, 0.8468, 0.8601], ["O", 0.4487, 0.3159, 0.7554], ["Zr", 0.5094, 0.7317, 0.7154], ["Ta", 0.2801, 0.7766, 0.885], ["Ta", 0.5183, 0.0834, 0.8889], ["O", 0.1326, 0.8405, 0.9583], ["O", 0.8537, 0.3057, 0.8075], ["Ta", 0.0319, 0.1946, 0.667], ["O", 0.523, 0.966, 0.9607], ["O", 0.0086, 0.5153, 0.9597], ["O", 0.4677, 0.9095, 0.8711], ["O", 0.2991, 0.6146, 0.6911], ["Zr", 0.8294, 0.3235, 0.9329], ["O", 0.23, 0.6143, 0.8619], ["O", 0.6342, 0.3085, 0.7983], ["O", 0.6226, 0.7802, 0.9646], ["Ta", 0.2051, 0.9546, 0.8253], ["O", 0.2044, 0.3203, 0.7318], ["O", 0.8433, 0.0284, 0.6882], ["O", 0.4057, 0.7131, 0.7957], ["O", 0.6911, 0.8799, 0.6422], ["O", 0.3357, 0.6742, 0.9644], ["Ta", 0.208, 0.6975, 0.6639], ["O", 0.3992, 0.8323, 0.7391], ["O", 0.543, 0.0377, 0.6393], ["O", 0.6519, 0.6025, 0.8001], ["Ta", 0.3444, 0.2715, 0.723], ["O", 0.1738, 0.3653, 0.9598], ["Ta", 0.9591, 0.68, 0.713], ["O", 0.6714, 0.1581, 0.9132], ["O", 0.527, 0.493, 0.9617], ["O", 0.1183, 0.6624, 0.9113], ["O", 0.8505, 0.8816, 0.7948], ["O", 0.5076, 0.5128, 0.6414], ["Zr", 0.2292, 0.0268, 0.9299], ["O", 0.7496, 0.6804, 0.9162], ["O", 0.8502, 0.1681, 0.6435], ["O", 0.3498, 0.9459, 0.8071], ["Zr", 0.6293, 0.4877, 0.6673], ["O", 0.2502, 0.1122, 0.8464], ["O", 0.9844, 0.018, 0.7445], ["Zr", 0.9667, 0.6967, 0.9315], ["O", 0.6658, 0.3649, 0.6437], ["O", 0.3479, 0.7267, 0.6389], ["Ta", 0.5093, 0.8136, 0.9411], ["O", 0.6457, 0.8615, 0.9108], ["O", 0.8221, 0.4913, 0.916], ["Ta", 0.6693, 0.0383, 0.6642], ["O", 0.6051, 0.2016, 0.8584], ["O", 0.6552, 0.0324, 0.7975], ["O", 0.7855, 0.5485, 0.7031], ["O", 0.4907, 0.3762, 0.8416], ["O", 0.2822, 0.877, 0.6874], ["O", 0.1505, 0.3165, 0.6403], ["Zr", 0.5105, 0.4049, 0.7985], ["O", 0.8265, 0.6411, 0.9632], ["O", 0.0324, 0.322, 0.6947], ["O", 0.2099, 0.3457, 0.8658]]}, "structure_after_r2scan": {"lattice_angstrom": [[9.567, 5.524, 0.0], [-9.567, 5.524, 0.0], [0.0, 0.0, 46.544]], "sites_fractional": [["Ga", 0.0054, 0.5062, 0.6042], ["Ga", 0.1653, 0.8324, 0.6021], ["Ga", 0.0013, 0.0013, 0.6033], ["Ga", 0.1673, 0.3343, 0.6017], ["Ga", 0.3352, 0.6716, 0.6006], ["Ga", 0.3335, 0.1652, 0.6036], ["Ga", 0.4981, 0.5007, 0.6027], ["Ga", 0.6677, 0.8363, 0.6018], ["Ga", 0.5018, 0.004, 0.601], ["Ga", 0.6651, 0.336, 0.6051], ["Ga", 0.8296, 0.6658, 0.6035], ["Ga", 0.8362, 0.1705, 0.6027], ["N", 0.167, 0.6688, 0.5877], ["N", 0.3333, 0.9989, 0.5887], ["N", 0.1673, 0.1663, 0.5891], ["N", 0.3321, 0.502, 0.589], ["N", 0.504, 0.838, 0.5881], ["N", 0.4981, 0.3325, 0.5893], ["N", 0.6658, 0.669, 0.5888], ["N", 0.8364, 0.0035, 0.589], ["N", 0.6709, 0.1734, 0.5893], ["N", 0.8352, 0.502, 0.5906], ["N", 0.9972, 0.8332, 0.5897], ["N", 0.0007, 0.3376, 0.5895], ["Ga", 0.1661, 0.6667, 0.5466], ["Ga", 0.3331, 0.9999, 0.547], ["Ga", 0.1669, 0.1662, 0.5472], ["Ga", 0.3334, 0.5001, 0.5469], ["Ga", 0.5009, 0.8342, 0.5465], ["Ga", 0.4998, 0.3328, 0.5476], ["Ga", 0.6667, 0.6669, 0.5471], ["Ga", 0.8342, 0.0007, 0.5471], ["Ga", 0.6679, 0.1686, 0.5473], ["Ga", 0.8336, 0.5, 0.5481], ["Ga", 0.9992, 0.8331, 0.5474], ["Ga", 0.9999, 0.3344, 0.5474], ["N", 0.0, 0.5, 0.5333], ["N", 0.1667, 0.8333, 0.5333], ["N", 0.0, 0.0, 0.5333], ["N", 0.1667, 0.3333, 0.5333], ["N", 0.3333, 0.6667, 0.5333], ["N", 0.3333, 0.1667, 0.5333], ["N", 0.5, 0.5, 0.5333], ["N", 0.6667, 0.8333, 0.5333], ["N", 0.5, 0.0, 0.5333], ["N", 0.6667, 0.3333, 0.5333], ["N", 0.8333, 0.6667, 0.5333], ["N", 0.8333, 0.1667, 0.5333], ["Ga", 0.0, 0.5, 0.4912], ["Ga", 0.1667, 0.8333, 0.4912], ["Ga", 0.0, 0.0, 0.4912], ["Ga", 0.1667, 0.3333, 0.4912], ["Ga", 0.3333, 0.6667, 0.4912], ["Ga", 0.3333, 0.1667, 0.4912], ["Ga", 0.5, 0.5, 0.4912], ["Ga", 0.6667, 0.8333, 0.4912], ["Ga", 0.5, 0.0, 0.4912], ["Ga", 0.6667, 0.3333, 0.4912], ["Ga", 0.8333, 0.6667, 0.4912], ["Ga", 0.8333, 0.1667, 0.4912], ["N", 0.1667, 0.6667, 0.4775], ["N", 0.3333, 1.0, 0.4775], ["N", 0.1667, 0.1667, 0.4775], ["N", 0.3333, 0.5, 0.4775], ["N", 0.5, 0.8333, 0.4775], ["N", 0.5, 0.3333, 0.4775], ["N", 0.6667, 0.6667, 0.4775], ["N", 0.8333, 1.0, 0.4775], ["N", 0.6667, 0.1667, 0.4775], ["N", 0.8333, 0.5, 0.4775], ["N", 0.0, 0.8333, 0.4775], ["N", 1.0, 0.3333, 0.4775], ["Ga", 0.1667, 0.6667, 0.4354], ["Ga", 0.3333, 1.0, 0.4354], ["Ga", 0.1667, 0.1667, 0.4354], ["Ga", 0.3333, 0.5, 0.4354], ["Ga", 0.5, 0.8333, 0.4354], ["Ga", 0.5, 0.3333, 0.4354], ["Ga", 0.6667, 0.6667, 0.4354], ["Ga", 0.8333, 1.0, 0.4354], ["Ga", 0.6667, 0.1667, 0.4354], ["Ga", 0.8333, 0.5, 0.4354], ["Ga", 0.0, 0.8333, 0.4354], ["Ga", 1.0, 0.3333, 0.4354], ["N", 0.0, 0.5, 0.4217], ["N", 0.1667, 0.8333, 0.4217], ["N", 0.0, 0.0, 0.4217], ["N", 0.1667, 0.3333, 0.4217], ["N", 0.3333, 0.6667, 0.4217], ["N", 0.3333, 0.1667, 0.4217], ["N", 0.5, 0.5, 0.4217], ["N", 0.6667, 0.8333, 0.4217], ["N", 0.5, 0.0, 0.4217], ["N", 0.6667, 0.3333, 0.4217], ["N", 0.8333, 0.6667, 0.4217], ["N", 0.8333, 0.1667, 0.4217], ["Ga", 0.0, 0.5, 0.3796], ["Ga", 0.1667, 0.8333, 0.3796], ["Ga", 0.0, 0.0, 0.3796], ["Ga", 0.1667, 0.3333, 0.3796], ["Ga", 0.3333, 0.6667, 0.3796], ["Ga", 0.3333, 0.1667, 0.3796], ["Ga", 0.5, 0.5, 0.3796], ["Ga", 0.6667, 0.8333, 0.3796], ["Ga", 0.5, 0.0, 0.3796], ["Ga", 0.6667, 0.3333, 0.3796], ["Ga", 0.8333, 0.6667, 0.3796], ["Ga", 0.8333, 0.1667, 0.3796], ["N", 0.1667, 0.6667, 0.3659], ["N", 0.3333, 1.0, 0.3659], ["N", 0.1667, 0.1667, 0.3659], ["N", 0.3333, 0.5, 0.3659], ["N", 0.5, 0.8333, 0.3659], ["N", 0.5, 0.3333, 0.3659], ["N", 0.6667, 0.6667, 0.3659], ["N", 0.8333, 1.0, 0.3659], ["N", 0.6667, 0.1667, 0.3659], ["N", 0.8333, 0.5, 0.3659], ["N", 0.0, 0.8333, 0.3659], ["N", 1.0, 0.3333, 0.3659], ["H", 0.3333, 1.0, 0.344], ["H", 0.1667, 0.1667, 0.344], ["H", 0.3333, 0.5, 0.344], ["H", 0.5, 0.8333, 0.344], ["H", 0.6667, 0.6667, 0.344], ["H", 0.6667, 0.1667, 0.344], ["H", 0.8333, 0.5, 0.344], ["H", 0.0, 0.8333, 0.344], ["H", 1.0, 0.3333, 0.344], ["Ga", 0.9975, 0.4986, 0.9999], ["Ga", 0.1623, 0.8325, 0.9979], ["Ga", 0.0015, 0.0028, 1.0], ["Ga", 0.1691, 0.3356, 0.9997], ["Ga", 0.3324, 0.6663, 0.0039], ["Ga", 0.3337, 0.1632, 0.9995], ["Ga", 0.502, 0.4989, 0.0002], ["Ga", 0.6624, 0.8263, 0.0024], ["Ga", 0.5, 0.9949, 0.9993], ["Ga", 0.6648, 0.332, 0.9985], ["Ga", 0.8309, 0.6625, 0.0017], ["Ga", 0.8355, 0.1671, 0.9987], ["N", 0.1625, 0.6671, 0.0136], ["N", 0.3324, 0.9943, 0.0129], ["N", 0.1692, 0.1689, 0.0136], ["N", 0.3354, 0.4987, 0.0141], ["N", 0.4996, 0.8325, 0.0157], ["N", 0.4994, 0.3296, 0.0135], ["N", 0.6662, 0.6628, 0.0153], ["N", 0.8313, 0.9984, 0.0128], ["N", 0.6665, 0.165, 0.012], ["N", 0.8313, 0.4946, 0.0143], ["N", 0.9982, 0.8345, 0.0134], ["N", 0.0011, 0.3335, 0.0136], ["Ga", 0.1651, 0.6671, 0.0557], ["Ga", 0.3331, 0.9987, 0.0551], ["Ga", 0.1676, 0.1675, 0.0555], ["Ga", 0.3337, 0.4989, 0.056], ["Ga", 0.5002, 0.8342, 0.0567], ["Ga", 0.5002, 0.3326, 0.0554], ["Ga", 0.6665, 0.6657, 0.0565], ["Ga", 0.8334, 0.0004, 0.0554], ["Ga", 0.6667, 0.1667, 0.0548], ["Ga", 0.8328, 0.4986, 0.0558], ["Ga", 0.0002, 0.8338, 0.0555], ["Ga", 0.0003, 0.3336, 0.0554], ["N", 0.0, 0.5, 0.0696], ["N", 0.1667, 0.8333, 0.0696], ["N", 0.0, 0.0, 0.0696], ["N", 0.1667, 0.3333, 0.0696], ["N", 0.3333, 0.6667, 0.0696], ["N", 0.3333, 0.1667, 0.0696], ["N", 0.5, 0.5, 0.0696], ["N", 0.6667, 0.8333, 0.0696], ["N", 0.5, 0.0, 0.0696], ["N", 0.6667, 0.3333, 0.0696], ["N", 0.8333, 0.6667, 0.0696], ["N", 0.8333, 0.1667, 0.0696], ["Ga", 0.0, 0.5, 0.1116], ["Ga", 0.1667, 0.8333, 0.1116], ["Ga", 0.0, 0.0, 0.1116], ["Ga", 0.1667, 0.3333, 0.1116], ["Ga", 0.3333, 0.6667, 0.1116], ["Ga", 0.3333, 0.1667, 0.1116], ["Ga", 0.5, 0.5, 0.1116], ["Ga", 0.6667, 0.8333, 0.1116], ["Ga", 0.5, 0.0, 0.1116], ["Ga", 0.6667, 0.3333, 0.1116], ["Ga", 0.8333, 0.6667, 0.1116], ["Ga", 0.8333, 0.1667, 0.1116], ["N", 0.1667, 0.6667, 0.1254], ["N", 0.3333, 1.0, 0.1254], ["N", 0.1667, 0.1667, 0.1254], ["N", 0.3333, 0.5, 0.1254], ["N", 0.5, 0.8333, 0.1254], ["N", 0.5, 0.3333, 0.1254], ["N", 0.6667, 0.6667, 0.1254], ["N", 0.8333, 1.0, 0.1254], ["N", 0.6667, 0.1667, 0.1254], ["N", 0.8333, 0.5, 0.1254], ["N", 0.0, 0.8333, 0.1254], ["N", 1.0, 0.3333, 0.1254], ["Ga", 0.1667, 0.6667, 0.1674], ["Ga", 0.3333, 1.0, 0.1674], ["Ga", 0.1667, 0.1667, 0.1674], ["Ga", 0.3333, 0.5, 0.1674], ["Ga", 0.5, 0.8333, 0.1674], ["Ga", 0.5, 0.3333, 0.1674], ["Ga", 0.6667, 0.6667, 0.1674], ["Ga", 0.8333, 1.0, 0.1674], ["Ga", 0.6667, 0.1667, 0.1674], ["Ga", 0.8333, 0.5, 0.1674], ["Ga", 0.0, 0.8333, 0.1674], ["Ga", 1.0, 0.3333, 0.1674], ["N", 0.0, 0.5, 0.1812], ["N", 0.1667, 0.8333, 0.1812], ["N", 0.0, 0.0, 0.1812], ["N", 0.1667, 0.3333, 0.1812], ["N", 0.3333, 0.6667, 0.1812], ["N", 0.3333, 0.1667, 0.1812], ["N", 0.5, 0.5, 0.1812], ["N", 0.6667, 0.8333, 0.1812], ["N", 0.5, 0.0, 0.1812], ["N", 0.6667, 0.3333, 0.1812], ["N", 0.8333, 0.6667, 0.1812], ["N", 0.8333, 0.1667, 0.1812], ["Ga", 0.0, 0.5, 0.2232], ["Ga", 0.1667, 0.8333, 0.2232], ["Ga", 0.0, 0.0, 0.2232], ["Ga", 0.1667, 0.3333, 0.2232], ["Ga", 0.3333, 0.6667, 0.2232], ["Ga", 0.3333, 0.1667, 0.2232], ["Ga", 0.5, 0.5, 0.2232], ["Ga", 0.6667, 0.8333, 0.2232], ["Ga", 0.5, 0.0, 0.2232], ["Ga", 0.6667, 0.3333, 0.2232], ["Ga", 0.8333, 0.6667, 0.2232], ["Ga", 0.8333, 0.1667, 0.2232], ["N", 0.1667, 0.6667, 0.237], ["N", 0.3333, 1.0, 0.237], ["N", 0.1667, 0.1667, 0.237], ["N", 0.3333, 0.5, 0.237], ["N", 0.5, 0.8333, 0.237], ["N", 0.5, 0.3333, 0.237], ["N", 0.6667, 0.6667, 0.237], ["N", 0.8333, 1.0, 0.237], ["N", 0.6667, 0.1667, 0.237], ["N", 0.8333, 0.5, 0.237], ["N", 0.0, 0.8333, 0.237], ["N", 1.0, 0.3333, 0.237], ["H", 0.3333, 1.0, 0.2589], ["H", 0.1667, 0.1667, 0.2589], ["H", 0.3333, 0.5, 0.2589], ["H", 0.5, 0.8333, 0.2589], ["H", 0.6667, 0.6667, 0.2589], ["H", 0.6667, 0.1667, 0.2589], ["H", 0.8333, 0.5, 0.2589], ["H", 0.0, 0.8333, 0.2589], ["H", 1.0, 0.3333, 0.2589], ["O", 0.3266, 0.1302, 0.961], ["O", 0.646, 0.6925, 0.6922], ["O", 0.051, 0.5406, 0.643], ["O", 0.8979, 0.0503, 0.908], ["O", 0.8171, 0.2018, 0.7532], ["O", 0.3519, 0.5563, 0.7401], ["O", 0.9929, 0.8656, 0.9122], ["Zr", 0.1963, 0.99, 0.6702], ["O", 0.0901, 0.4794, 0.7523], ["O", 0.5055, 0.3921, 0.9046], ["O", 0.33, 0.9076, 0.9146], ["O", 0.3641, 0.1228, 0.8963], ["Zr", 0.7401, 0.3444, 0.8398], ["O", 0.7937, 0.5413, 0.8407], ["O", 0.9957, 0.9938, 0.6445], ["O", 0.513, 0.8608, 0.6861], ["O", 0.7959, 0.6649, 0.6432], ["O", 0.3118, 0.1214, 0.6419], ["O", 0.6349, 0.8727, 0.7392], ["Zr", 0.2406, 0.4991, 0.7829], ["O", 0.0226, 0.0465, 0.9609], ["Zr", 0.4378, 0.8735, 0.7795], ["Ta", 0.8028, 0.8514, 0.9004], ["O", 0.1491, 0.8176, 0.6417], ["O", 0.1426, 0.0196, 0.7886], ["Zr", 0.3359, 0.2674, 0.8725], ["Ta", 0.6885, 0.1782, 0.7825], ["O", 0.8982, 0.3529, 0.8651], ["O", 0.9595, 0.7377, 0.7511], ["Ta", 0.0814, 0.4015, 0.8541], ["Ta", 0.1611, 0.4562, 0.7187], ["O", 0.7878, 0.8148, 0.8618], ["O", 0.4563, 0.386, 0.6974], ["O", 0.5222, 0.0728, 0.7543], ["Ta", 0.6332, 0.4775, 0.9333], ["O", 0.1817, 0.1803, 0.9147], ["Zr", 0.4507, 0.986, 0.7142], ["O", 0.1479, 0.1404, 0.6886], ["Ta", 0.0336, 0.1812, 0.9341], ["O", 0.3338, 0.0883, 0.7089], ["O", 0.065, 0.5938, 0.7021], ["O", 0.0972, 0.4297, 0.8156], ["Zr", 0.7803, 0.7012, 0.8256], ["O", 0.0207, 0.345, 0.9155], ["Zr", 0.8027, 0.0475, 0.7296], ["O", 0.672, 0.3381, 0.958], ["Zr", 0.1724, 0.5292, 0.9362], ["O", 0.8627, 0.1914, 0.9591], ["O", 0.666, 0.106, 0.6994], ["Zr", 0.8122, 0.8176, 0.6681], ["O", 0.9904, 0.7886, 0.8136], ["O", 0.3042, 0.376, 0.795], ["O", 0.3518, 0.6688, 0.9125], ["Ta", 0.9696, 0.8947, 0.7728], ["O", 0.9861, 0.8204, 0.6908], ["O", 0.178, 0.8227, 0.8583], ["O", 0.4275, 0.2943, 0.7551], ["Zr", 0.4902, 0.7094, 0.714], ["Ta", 0.265, 0.7578, 0.8839], ["Ta", 0.4986, 0.0637, 0.8895], ["O", 0.1246, 0.8308, 0.9584], ["O", 0.8226, 0.2713, 0.8112], ["Ta", 0.0237, 0.1789, 0.6672], ["O", 0.51, 0.9575, 0.9604], ["O", 0.0003, 0.5069, 0.9593], ["O", 0.4527, 0.8922, 0.8707], ["O", 0.2859, 0.5945, 0.6902], ["Zr", 0.8193, 0.3128, 0.9314], ["O", 0.207, 0.5835, 0.8646], ["O", 0.6113, 0.2882, 0.7991], ["O", 0.6142, 0.7754, 0.9645], ["Ta", 0.1785, 0.9319, 0.824], ["O", 0.1924, 0.3069, 0.7314], ["O", 0.8393, 0.0102, 0.6872], ["O", 0.3713, 0.6877, 0.7955], ["O", 0.6855, 0.8656, 0.6422], ["O", 0.3267, 0.6645, 0.9644], ["Ta", 0.1999, 0.6836, 0.6637], ["O", 0.3726, 0.8119, 0.7376], ["O", 0.5421, 0.0309, 0.6401], ["O", 0.6249, 0.5791, 0.7995], ["Ta", 0.3301, 0.2557, 0.7218], ["O", 0.1641, 0.355, 0.9596], ["Ta", 0.9504, 0.6652, 0.7135], ["O", 0.6576, 0.1492, 0.9124], ["O", 0.5179, 0.4846, 0.9613], ["O", 0.1076, 0.65, 0.9115], ["O", 0.8181, 0.8574, 0.7946], ["O", 0.4982, 0.5055, 0.6413], ["Zr", 0.2158, 0.0152, 0.9305], ["O", 0.7316, 0.6663, 0.9158], ["O", 0.8439, 0.1542, 0.6434], ["O", 0.3168, 0.9204, 0.8038], ["Zr", 0.617, 0.4781, 0.6673], ["O", 0.2328, 0.09, 0.8457], ["O", 0.9468, 0.9997, 0.744], ["Zr", 0.9575, 0.6846, 0.9319], ["O", 0.6548, 0.356, 0.6439], ["O", 0.3394, 0.7115, 0.6388], ["Ta", 0.4982, 0.8049, 0.941], ["O", 0.6341, 0.8519, 0.9106], ["O", 0.8117, 0.4819, 0.9158], ["Ta", 0.664, 0.0147, 0.6637], ["O", 0.5717, 0.181, 0.8583], ["O", 0.6213, 0.0029, 0.7985], ["O", 0.7772, 0.5383, 0.7026], ["O", 0.4674, 0.3602, 0.8416], ["O", 0.272, 0.8616, 0.6869], ["O", 0.1417, 0.3029, 0.6406], ["Zr", 0.4843, 0.3821, 0.7983], ["O", 0.8185, 0.6334, 0.9632], ["O", 0.0169, 0.3017, 0.695], ["O", 0.1776, 0.3104, 0.865]]}, "definitions": "The barrier for holes is the channel's valence edge less the insulator's, and that for electrons is the insulator's conduction edge less the channel's. By our own rule, the glass's valence edge passes over one filled level for every 20 anions, which in oxides usually puts it 0.2 to 0.7 eV under the highest, and with nitrogen can put it further. Its conduction edge passes over up to as many empty levels that are spread over fewer than ten atoms.", "run_times": ["r²SCAN and HSE06 on the channel's crystal (4 atoms): 11 s on 16 vCPUs (Intel Xeon).", "melt, quench and vibrations of the glass with PET-MAD, 6 runs (104 atoms): 978 to 2,252 s each on 4 vCPUs (AMD EPYC, Intel Xeon).", "r²SCAN relaxation of the glass in the DFT code, 6 runs (104 atoms): 138 to 628 s each on 16 vCPUs (AMD EPYC, Intel Xeon).", "levels of the glass in the DFT code, once with HSE06 and twice with dielectric-dependent PBE0, 6 runs (104 atoms): 210 to 450 s each on 16 vCPUs (AMD EPYC).", "melt and quench of the insulator on the channel with PET-MAD, 10 runs (281 atoms): 1,207 to 1,515 s each on 16 vCPUs (AMD EPYC).", "r²SCAN relaxation of the stack in the DFT code, 10 runs (371 atoms): 382 to 901 s each on 16 vCPUs (AMD EPYC, Intel Xeon)."]}